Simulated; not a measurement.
{"film": "amorphous Si₂N₂O", "guest": "Ni", "charge": "0", "method": "Plane-wave PAW DFT in our DFT code, at Γ, in fixed periodic cells with one added atom of the guest. Many starts were proposed by a learned potential, and r²SCAN found every structure here, with a cutoff of 330 eV, coarse grids and a held total spin. Energies are single points at those structures, with a free spin and the program's search for lower electronic states, in r²SCAN, r²SCAN+rVV10 and PBEsol at 570 eV, and in HSE06 and DD-PBE0 at 510 eV. (The cutoffs are smooth, and the program's warnings quote their upper ends, 10% higher.) Another method may prefer another site, spin or path than r²SCAN's. DD-PBE0 is PBE0 with 1/ε∞ of exact exchange, here 0.3. A full shell with a wide gap was tested for a magnetic state only in r²SCAN. There is no spin–orbit coupling, and no thermal or zero-point term. A cell's highest filled and lowest empty Kohn–Sham levels are given where they lie at the guest, shifted for its images, which can put them outside the gap.", "cells": "The film is modelled by 6 periodic cells, with no surface, which were chosen from 32 for a low energy, a wide gap and few dangling bonds. First the learned potential PET-MAD-S 1.6 quenched 1 from the melt at a median rate of about 60 K/ps, with springs to keep hot anions from pairing; learned NEP potentials quenched 5 from the melt at a median rate of about 4 K/ps and a chosen density, with springs against gas molecules, and the learned PET-MAD-S 1.6 annealed those. r²SCAN, in an earlier build of our DFT code, then aged each by keeping whichever of over 100 local disturbances lowered it, and r²SCAN+rVV10 relaxed it to zero stress. This record uses 3 of them.", "check_against_measurements": "This film and charge haven't been checked. In the method's main check, which it missed, singly charged ions' barriers in SiO₂ and As₂Se₃ were about a quarter too low. Six looser comparisons were from 56% too low to 31% too high, and four disputed or doubtful measurements were missed by factors of 2 to 9.", "known_errors": "Cells' barriers scatter by a median 21% of their mean. A missed chain leaves a barrier too high, and a missed site too low. Searched twice as hard from another seed, 11 barriers under 2.8 eV moved by a mean of 7% (37% at worst). Higher ones are usually too high: 11 moved by a mean of 12% (39% at worst), mostly downwards. The RPA, at r²SCAN's structures, differed from 113 full shells' barriers by a mean of 4%, and VASP's r²SCAN from 14 barriers by 1%. In cells four times as large, 9 barriers at charge +1 moved by a mean of 1.4%, and 3 other saddles weren't found again. Real films have rarer and deeper traps, and other defects, than a few small cells do.", "film_alone": {"atoms_in_a_cell": {"N": 44, "O": 22, "Si": 44}, "density_g_per_cm3": 2.84, "r²SCAN_permittivity_at_Γ_as_a_median_of_three_cells": {"static": 6.3, "optical": 3.3}, "gap_at_Γ_eV": {"r²SCAN": 3.74, "r²SCAN+rVV10": 3.68, "PBEsol": 3.19, "HSE06": 4.68, "DD-PBE0": 5.89}, "flaws_summed_over_these_cells": {"O with 3 bonds": 1, "Si with 5 bonds": 1, "N with 4 bonds": 1, "N with 2 bonds": 1}}, "definitions": "A cell's barrier is the highest top on the lowest chain of hops found that takes the guest from its lowest site to a site at least 10 Å away, and counts from the lowest site. The search, in r²SCAN, pulled the guest from the low sites in many directions, ran elastic bands between some of them, converged the saddles that mattered, and relaxed to both sides of each. The other methods were run only at the first site and r²SCAN's one or two highest tops, so they can miss their own highest. It's that atom's own barrier, with no field and no other defect. The charge is the whole cell's, and the barrier has no correction for its images. The film's strain energy is that of its atoms as they stand, with the guest taken away, over the untouched film. Its lasting change compares the last site with the first, each emptied and relaxed. Two of the film's atoms count as bonded up to 0.33 Å over their covalent radii's sum, unless both are Si, Ge, B or P and they share two or more N, O or C neighbours. A bond is listed as broken or made only if their distance also changes by over 0.5 Å, and a metal's contacts with metals, Si or Ge aren't listed.", "this_charge's_mean_energy_over_the_stablest_at_mid-gap_eV": {"r²SCAN": 0.0, "HSE06": 0.0}, "mean_barrier_eV": {"r²SCAN": 2.64, "r²SCAN+rVV10": 2.62, "PBEsol": 2.66, "HSE06": 2.5, "DD-PBE0": 2.46}, "methods_spread_percent_of_r²SCAN's": 8, "methods_agree_on_the_cells'_order": true, "rates": {"about": "log₁₀ of the rate a second of such a move, from each method's mean barrier, with an assumed prefactor of 10¹³ a second, no field, and the film and the charge unchanged. An error of 0.2 eV is 1.5 powers of ten at 400 °C.", "100 °C": {"r²SCAN": -22.7, "r²SCAN+rVV10": -22.4, "PBEsol": -22.9, "HSE06": -20.8, "DD-PBE0": -20.2, "r²SCAN's_slowest_and_fastest_cells": [-28.7, -16.4]}, "400 °C": {"r²SCAN": -6.8, "r²SCAN+rVV10": -6.6, "PBEsol": -6.9, "HSE06": -5.7, "DD-PBE0": -5.4, "r²SCAN's_slowest_and_fastest_cells": [-10.1, -3.3]}}, "by_cell": {"cell 1": {"search": "5 paths that a learned potential proposed, 220 pulls and 15 bands met 69 sites and 31 converged saddles, in 7,337 force calls, of which the last 3,817 gained little or nothing.", "barrier_eV": {"r²SCAN": 2.66, "r²SCAN+rVV10": 2.64, "PBEsol": 2.77, "HSE06": 2.52, "DD-PBE0": 2.41}, "r²SCAN": {"lowest_site": {"film's_bonds_changed": "none", "neighbours_Å": "N 1.95, N 1.98, Si 2.13, Si 2.39", "guest's_Bader_charge_e": 0.01, "cell's_moment_μB": 0, "highest_filled_level": {"over_the_film's_valence_edge_eV": 0.86, "share_on_the_guest": 0.83}, "film's_strain_energy_eV": 0.89, "atoms_within_3.6_Å_of_the_guest_xyz": "N -1.36 -1.18 -0.75; N 1.58 1.19 -0.09; Si 0.84 0.71 -1.83; Si -2.34 0.34 -0.30; O -0.37 0.02 2.71; N -2.09 1.59 1.01; Si -0.56 -1.59 -2.34; N 2.16 -0.42 1.97; N -0.24 -0.06 -2.99; Si 2.97 0.49 0.71; N 0.42 2.39 -1.95; Si 1.11 2.88 -0.45; Si 1.13 0.56 2.91; Si -1.78 -2.74 -0.05; N 0.92 -2.39 -2.04; O 2.26 0.06 -2.42; O -0.49 -3.23 0.82; N -3.46 -0.46 0.81"}, "highest_top": {"distance_from_the_lowest_site_Å": 7.1, "film's_bonds_changed_since_then": "none", "neighbours_Å": "O 1.77, O 1.96", "guest's_Bader_charge_e": 0.28, "cell's_moment_μB": 0, "highest_filled_level": {"over_the_film's_valence_edge_eV": 2.5, "share_on_the_guest": 0.94}, "film's_strain_energy_eV": 1.11, "atoms_within_3.6_Å_of_the_guest_xyz": "O 1.60 -0.60 -0.45; O -0.92 1.22 1.23; Si 1.05 -1.01 -1.99; Si -1.84 2.08 0.15; Si 2.97 -0.40 0.44; N -2.77 0.98 -0.76; Si -0.10 2.05 2.42; N 1.38 1.23 2.68; N -0.77 3.09 -0.74; O -0.17 -3.24 0.91; N -0.25 -1.28 -3.12; N 1.52 0.50 -3.05; N -1.33 1.32 -2.96; N 3.30 1.32 0.53"}, "hops": [{"top_eV": 2.61, "neighbours_at_the_top_Å": "O 1.90, N 2.32, O 2.50", "next_site_eV": 1.01, "neighbours_there_Å": "N 1.88, N 1.96, Si 2.09", "guest_moves_Å": 6.0, "film's_largest_move_Å": 0.3, "lesser_sites_passed": 2}, {"top_eV": 1.86, "neighbours_at_the_top_Å": "N 1.98, Si 2.12, N 2.12, Si 2.29, O 2.35, N 2.50", "next_site_eV": 0.7, "neighbours_there_Å": "N 1.88, N 2.00, Si 2.11, O 2.41", "guest_moves_Å": 2.6, "film's_largest_move_Å": 0.5}, {"top_eV": 1.46, "neighbours_at_the_top_Å": "N 1.93, Si 2.06, N 2.20, N 2.38, N 2.54", "next_site_eV": 0.87, "neighbours_there_Å": "N 1.90, N 2.04, Si 2.08, N 2.19, Si 2.42", "guest_moves_Å": 1.8, "film's_largest_move_Å": 0.5}, {"top_eV": 2.23, "neighbours_at_the_top_Å": "N 1.88, N 2.11, Si 2.33, O 2.43, Si 2.46, Si 2.51, N 2.54", "next_site_eV": 1.69, "neighbours_there_Å": "N 1.95, O 2.00, Si 2.19, Si 2.71", "guest_moves_Å": 2.5, "film's_largest_move_Å": 0.5, "lesser_sites_passed": 1}, {"top_eV": 2.66, "neighbours_at_the_top_Å": "O 1.77, O 1.96", "next_site_eV": 2.2, "neighbours_there_Å": "O 1.86, N 1.96, O 2.06, Si 2.10", "guest_moves_Å": 3.3, "film's_largest_move_Å": 0.3, "lesser_sites_passed": 4}, {"top_eV": 2.6, "neighbours_at_the_top_Å": "N 1.91, O 2.24, Si 2.26, Si 2.28, O 2.37, N 2.48", "next_site_eV": 1.95, "neighbours_there_Å": "O 1.84, O 2.11, Si 2.29, N 2.33", "guest_moves_Å": 4.1, "film's_largest_move_Å": 0.3, "lesser_sites_passed": 2}], "film's_bonds_changed_at_the_end": "none", "lasting_change_in_the_film_eV": 0.0}}, "cell 2": {"search": "175 pulls and 10 bands met 80 sites and 17 converged saddles, in 5,551 force calls, of which the last 3,832 gained little or nothing.", "barrier_eV": {"r²SCAN": 2.18, "r²SCAN+rVV10": 2.13, "PBEsol": 2.03, "HSE06": 2.17, "DD-PBE0": 2.26}, "r²SCAN": {"lowest_site": {"film's_bonds_changed": {"broken": {"Si–N": 1}}, "neighbours_Å": "N 1.93, Si 2.11, N 2.19, O 2.41", "guest's_Bader_charge_e": 0.02, "cell's_moment_μB": 0, "highest_filled_level": {"over_the_film's_valence_edge_eV": 1.67, "share_on_the_guest": 0.87}, "lowest_empty_level": {"over_the_film's_valence_edge_eV": 3.36, "share_on_the_guest": 0.41}, "film's_strain_energy_eV": 1.72, "atoms_within_3.6_Å_of_the_guest_xyz": "N 1.08 -1.22 1.02; Si 1.90 0.50 -0.76; N -1.19 1.01 -1.54; O -0.96 -1.81 -1.28; Si -1.71 -0.62 -2.09; O -1.50 1.21 1.99; Si 0.01 -2.01 2.04; N 1.48 0.79 -2.46; N 2.39 1.96 0.11; Si 0.08 1.82 -2.54; O -1.33 -1.24 2.62; N 3.14 -0.70 -0.55; Si 2.59 -1.93 0.54; O 0.33 3.13 1.11; Si -1.63 -2.98 -0.39; Si -2.98 1.33 -1.27; N -0.83 -3.22 1.10; Si 1.28 3.29 -0.19; Si -0.92 2.74 2.04; N -3.25 -0.35 -1.47"}, "highest_top": {"distance_from_the_lowest_site_Å": 3.7, "film's_bonds_changed_since_then": {"made": {"Si–N": 1}}, "neighbours_Å": "O 2.01, Si 2.39, N 2.44", "guest's_Bader_charge_e": 0.25, "cell's_moment_μB": 0.0, "guest's_Hirshfeld_moment_μB": 0.37, "highest_filled_level": {"over_the_film's_valence_edge_eV": 2.59, "share_on_the_guest": 0.79}, "film's_strain_energy_eV": 0.68, "atoms_within_3.6_Å_of_the_guest_xyz": "O 1.65 -0.96 -0.62; Si 1.78 0.49 -1.52; N -1.58 1.82 0.37; N -2.26 -0.60 1.18; O 2.04 1.67 -0.42; Si -2.16 1.55 -1.28; O -2.87 0.09 -1.28; Si -2.43 1.03 1.76; O 1.78 -0.04 2.69; N -0.22 -1.92 2.62; N 0.89 0.56 -3.09; O -1.08 2.04 -2.37; Si -3.18 -1.03 -0.14; N -0.03 -2.30 -2.53; Si 2.59 -2.23 -0.16; Si -1.76 -1.19 2.68; Si -1.15 -3.02 -1.40; O -2.52 -2.35 -0.78; Si 0.37 -3.18 1.55"}, "hops": [{"top_eV": 1.77, "neighbours_at_the_top_Å": "N 2.07, Si 2.12, O 2.20", "next_site_eV": 1.23, "neighbours_there_Å": "O 2.06, N 2.08, Si 2.50, Si 2.65", "guest_moves_Å": 3.6, "film's_largest_move_Å": 0.5, "lesser_sites_passed": 1}, {"top_eV": 2.18, "neighbours_at_the_top_Å": "O 2.01, Si 2.39, N 2.44", "next_site_eV": 0.84, "neighbours_there_Å": "N 1.89, O 1.92, Si 2.27", "guest_moves_Å": 2.8, "film's_largest_move_Å": 0.3}, {"top_eV": 1.65, "neighbours_at_the_top_Å": "N 1.99, Si 2.09, N 2.15, Si 2.39", "next_site_eV": 0.59, "neighbours_there_Å": "O 1.77, N 1.94, Si 2.13", "guest_moves_Å": 2.7, "film's_largest_move_Å": 0.8}, {"top_eV": 2.11, "neighbours_at_the_top_Å": "O 2.16, Si 2.18, N 2.22, N 2.36, Si 2.70", "next_site_eV": 1.04, "neighbours_there_Å": "N 1.88, O 2.16, Si 2.20, N 2.55", "guest_moves_Å": 4.7, "film's_largest_move_Å": 0.8, "lesser_sites_passed": 2}], "film's_bonds_changed_at_the_end": {"made": {"Si–N": 1}}, "lasting_change_in_the_film_eV": 0.0}}, "cell 3": {"search": "8 paths that a learned potential proposed, 785 pulls (155 of them drawing together atoms of the film that had lost a bond) and 30 bands met 214 sites and 80 converged saddles, in 20,822 force calls, of which the last 7,307 gained little or nothing. It had gone on from a lower site that was found after it first ended.", "barrier_eV": {"r²SCAN": 3.09, "r²SCAN+rVV10": 3.09, "PBEsol": 3.17, "HSE06": 2.8, "DD-PBE0": 2.7}, "r²SCAN": {"lowest_site": {"film's_bonds_changed": {"broken": {"Si–N": 4, "Si–O": 2}, "made": {"Si–N": 3, "Si–O": 1}}, "neighbours_Å": "N 1.78, N 1.95, O 2.17, Si 2.21, Si 2.35", "guest's_Bader_charge_e": 0.09, "cell's_moment_μB": 0, "highest_filled_level": {"over_the_film's_valence_edge_eV": -0.17, "share_on_the_guest": 0.37}, "lowest_empty_level": {"over_the_film's_valence_edge_eV": 1.84, "share_on_the_guest": 0.39}, "film's_strain_energy_eV": 4.17, "atoms_within_3.6_Å_of_the_guest_xyz": "N 1.62 0.69 -0.25; N -1.24 -1.47 0.29; O 0.58 -1.00 -1.84; Si -1.42 1.65 0.35; Si -0.25 0.50 2.28; Si -0.19 -2.29 1.34; Si 1.38 1.34 -1.84; N -1.86 0.92 1.84; N 0.37 -1.11 2.54; Si 1.01 -2.43 -1.34; Si -1.80 -2.07 -1.16; N 1.15 -2.78 0.33; Si 2.64 1.29 0.97; O -0.58 3.02 0.66; N 0.19 1.10 -3.07; O 1.02 2.89 -1.43; N -1.97 -1.10 -2.59; O -2.66 2.23 -0.54; Si 0.86 3.47 0.06"}, "highest_top": {"distance_from_the_lowest_site_Å": 10.6, "film's_bonds_changed_since_then": {"broken": {"Si–N": 3, "Si–O": 1}, "made": {"Si–N": 4, "Si–O": 2}}, "neighbours_Å": "O 2.03, O 2.05, Si 2.10, O 2.20", "guest's_Bader_charge_e": 0.15, "cell's_moment_μB": 0, "highest_filled_level": {"over_the_film's_valence_edge_eV": 1.27, "share_on_the_guest": 0.85}, "lowest_empty_level": {"over_the_film's_valence_edge_eV": 2.97, "share_on_the_guest": 0.3}, "film's_strain_energy_eV": 0.83, "atoms_within_3.6_Å_of_the_guest_xyz": "O -1.62 0.68 -1.02; O 1.50 -1.30 0.52; Si -1.41 1.50 0.41; O 1.14 1.10 1.52; N -2.27 -0.29 1.33; Si 2.06 -0.24 1.70; N -0.33 2.70 -0.32; Si 1.29 2.39 0.38; Si 0.63 -2.70 0.57; Si -2.04 -0.56 -1.94; O -0.45 -2.36 1.72; N -0.67 -1.05 -2.83; N 2.44 1.93 -0.66; Si -2.00 -1.87 1.79; O -2.63 -1.75 -1.08; N 0.01 -3.23 -1.00; O 0.69 2.07 -2.81"}, "hops": [{"top_eV": 2.61, "neighbours_at_the_top_Å": "N 1.91, Si 2.17, N 2.52", "next_site_eV": 2.04, "neighbours_there_Å": "Si 2.11, N 2.11, N 2.17, N 2.23", "guest_moves_Å": 4.6, "film's_largest_move_Å": 1.5, "lesser_sites_passed": 5}, {"top_eV": 2.6, "neighbours_at_the_top_Å": "N 2.02, N 2.05, Si 2.21", "next_site_eV": 0.88, "neighbours_there_Å": "N 2.00, N 2.05, Si 2.19, N 2.40", "guest_moves_Å": 0.8, "film's_largest_move_Å": 1.8, "lesser_sites_passed": 2}, {"top_eV": 2.66, "neighbours_at_the_top_Å": "N 2.00, Si 2.20, Si 2.47, N 2.47, N 2.54", "next_site_eV": 1.68, "neighbours_there_Å": "N 2.00, N 2.00, Si 2.15", "guest_moves_Å": 1.4, "film's_largest_move_Å": 1.5, "lesser_sites_passed": 2}, {"top_eV": 2.98, "neighbours_at_the_top_Å": "N 1.80", "next_site_eV": 1.27, "neighbours_there_Å": "N 1.88, N 2.16, Si 2.35, Si 2.48, N 2.49", "guest_moves_Å": 3.1, "film's_largest_move_Å": 1.0, "lesser_sites_passed": 2}, {"top_eV": 2.89, "neighbours_at_the_top_Å": "Si 1.98, N 1.98, N 1.99, N 2.13, Si 2.37", "next_site_eV": 1.45, "neighbours_there_Å": "N 1.93, N 1.99, Si 2.16, O 2.35", "guest_moves_Å": 4.9, "film's_largest_move_Å": 1.0, "lesser_sites_passed": 4}, {"top_eV": 3.09, "neighbours_at_the_top_Å": "O 2.03, O 2.05, Si 2.10, O 2.20", "next_site_eV": 0.84, "neighbours_there_Å": "O 1.88, N 1.90, Si 2.08, O 2.21", "guest_moves_Å": 3.2, "film's_largest_move_Å": 0.9, "lesser_sites_passed": 2}], "film's_bonds_changed_at_the_end": {"broken": {"Si–N": 4, "Si–O": 1}, "made": {"Si–N": 4, "Si–O": 2}}, "lasting_change_in_the_film_eV": -0.25}}}, "doubts": ["Some of these results are doubtful; see the notes after them."], "notes_on_the_results": {"doubts": ["At the highest top in cell 1, the state in HSE06 and DD-PBE0 has opposite spins on different atoms, but the structure was found without spin.", "At the highest top in cell 2, the state in HSE06 and DD-PBE0 has opposite spins on different atoms, but the structure was found without spin.", "At the highest top in cell 3, the state in DD-PBE0 has opposite spins on different atoms, but the structure was found without spin.", "At the lowest site in cell 3, the guest binds to or undoes a flaw of the cell's own (N with 2 bonds), which may hold some of the charge, and may be rarer in a real film."]}, "run_times": ["further relaxations at one charge, in r²SCAN at the searches' cutoff, in our DFT code, 3 runs (111 atoms): 66 to 90 s each on one H100.", "a stretch of the search for hops, in r²SCAN at the searches' cutoff, in our DFT code, 6 runs (111 atoms): 358 to 1,405 s each on one H100.", "searches for saddles and their ends with a learned potential, and not DFT, 4 runs (111 atoms): 315 to 426 s each on one shared H100.", "saddles from proposed paths, in r²SCAN at the searches' cutoff, in our DFT code, 2 runs (111 atoms): 69 to 98 s each on one H100.", "bands that could complete a lower chain, in r²SCAN at the searches' cutoff, in our DFT code, 2 runs (111 atoms): 23 to 26 s each on one H100.", "single points in r²SCAN, with the search for lower states, in our DFT code, 10 runs (110 to 111 atoms): 35 to 1,356 s each on 8 vCPUs (AMD EPYC, AMD EPYC 9755, Intel Xeon).", "single points in r²SCAN, then r²SCAN+rVV10, then PBEsol, with the search for lower states, in our DFT code, 9 runs (111 atoms): 188 to 559 s each on 8 vCPUs (AMD EPYC, AMD EPYC 9755, Intel Xeon).", "single points in HSE06, then DD-PBE0, with the search for lower states, in our DFT code, 9 runs (111 atoms): 32 to 64 s each on one H100.", "relaxations of the film with the guest taken out, in r²SCAN at the searches' cutoff, in our DFT code, 4 runs (110 atoms): 98 to 514 s each on 4 vCPUs (AMD EPYC, AMD EPYC 9755, Intel Xeon)."]}